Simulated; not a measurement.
{"formula": "CdS0.1Te0.9", "space_group": "P6_3mc", "property": "random alloy", "of": {"alloy": "CdS1-xTex", "x": 0.9}, "method": {"name": "r²SCAN+rVV10 on a special quasirandom cell of 80 atoms, at 0 K and without the entropy of mixing; the gap is HSE06's without spin–orbit coupling, self-consistent on one k-point, plus what a dense mesh adds in the end members, and with degenerate band edges averaged", "program": "The DFT code, and icet 4.0 for the arrangement", "known_error": "In our tests on 14 alloys of tetrahedral semiconductors, the gap (with spin–orbit coupling, where that was calculated) was on average 0.2 eV narrower than the measured one (mostly at low temperature); and six alloys' interaction parameters lay on average 0.03 eV from those fitted to phase diagrams, usually above."}, "notes": ["The cell holds only 4 S atoms, so it is a rough stand-in for a random alloy, above all for the bowing.", "The distances are means over each shared site's 4 nearest atoms.", "The formation energy is relative to hcp Cd, trigonal Te and orthorhombic S₈.", "Our list of phases has no other structure of this formula, so none was compared."], "values": {"band_gap_eV": 1.56, "band_gap_with_spin_orbit_eV": 1.32, "gap_type": "direct", "valence_top_at": "Γ", "conduction_bottom_at": "Γ", "bowing_at_this_x_eV": 1.31, "bowing_with_spin_orbit_eV": 1.4, "end_members_gaps_in_this_structure_eV": {"CdS": 2.23, "CdTe": 1.61}, "mixing_energy_meV_per_atom": 9.4, "interaction_parameter_eV_per_shared_site": 0.209, "formation_energy_eV_per_atom": -0.532, "density_g_per_cm3": 5.71, "volume_Å3_per_atom": 33.52, "volume_above_vegards_law_percent": -0.2, "mean_nearest_neighbour_distances_Å": {"Cd–S": 2.58, "Cd–Te": 2.82}}, "structure": {"cell": {"a": 4.552, "c": 7.471}, "sites": [["Cd", "2b", "1/3", "2/3", 0], [{"S": 0.1, "Te": 0.9}, "2b", "1/3", "2/3", 0.3743]], "relaxed_in": "r²SCAN+rVV10", "starting_structure": "one between the relaxed CdS and CdTe, both begun in the structure of CdS, which is a measured one from the Crystallography Open Database"}, "ground_state": {"method": "r²SCAN+rVV10", "program": "dft", "energy_above_hull_meV_per_atom": 12}, "notes_on_the_results": {"notes": ["The gap with spin–orbit coupling is HSE06's, less the 0.24 eV that the coupling takes from r²SCAN+rVV10's gap in this cell.", "The structure is the supercell's average, in CdS's symmetry, and the atoms lie up to 0.30 Å from its sites. A learned potential took the relaxation's first steps, and DFT finished it."]}, "run_times": {"this_property": ["r²SCAN+rVV10 single point, 6 runs (4 atoms): from 6 s (486 k-points) to 28 s (160 k-points) on 4 vCPUs, summing to 85 s.", "r²SCAN+rVV10 relaxation, 2 runs (4 atoms): 16 s (144 k-points, 4 steps) and 30 s (75 k-points, 7 steps) on 4 vCPUs.", "r²SCAN+rVV10 relaxation (80 atoms, 2×2×2 k-mesh, 4 steps): 13 min on 16 vCPUs (AMD EPYC).", "r²SCAN+rVV10 single point with band energies, 6 runs (4 atoms): from 5 s (75 k-points, bands at 3 k-points) to 15 s (20 k-points, bands at 1 k-point) on 4 vCPUs, summing to 57 s.", "r²SCAN+rVV10 single point with band energies (80 atoms, 1 k-point, bands at 1 k-point): 99 s on 16 vCPUs (AMD EPYC).", "The learned potential PET-MAD, first guess at the structure, which DFT may not use (4 atoms): 12 s on 4 vCPUs (AMD EPYC).", "The learned potential PET-MAD, relaxations of the shaken end members, with the choice of their supercell (80 atoms): 43 s on 4 vCPUs (AMD EPYC).", "HSE06 single point with band energies, 4 runs (4 atoms, bands at 1 k-point): from 11 s to 29 s (both of those: 20 k-points) on 16 vCPUs (AMD EPYC), summing to 68 s.", "icet and the learned potential PET-MAD, search for a special quasirandom structure, and its relaxation to start DFT from (80 atoms): 35 s on 4 vCPUs (AMD EPYC).", "r²SCAN+rVV10+SOC single point with band energies, 2 runs (4 atoms, 20 k-points, bands at 1 k-point): 28 to 46 s each on 4 vCPUs (Intel Xeon).", "r²SCAN+rVV10+SOC single point with band energies (80 atoms, 1 k-point, bands at 1 k-point): 25 min on 32 vCPUs (Intel Xeon).", "HSE06 single point with unfolded bands (80 atoms, 1 k-point, bands at 1 k-point): 12 min on 32 vCPUs (AMD EPYC).", "Together these used 24 vCPU-hours.", "Its runs, timed or not, include those on its pure end members."]}}